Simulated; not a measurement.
{"formula": "MgPt2Au", "space_group": "I4/mmm", "property": "electric field gradients and quadrupole couplings", "method": {"name": "r²SCAN", "program": "dft", "known_error": "These runs use's own PAW data, which differ from the ground state's."}, "notes": ["The gradients are for atoms at rest. Vzz is the tensor's principal value of largest size. A coupling is the size of eQVzz/h, for the isotope's tabulated quadrupole moment Q (Stone, IAEA, INDC(NDS)-0833, 2021).", "Spin–orbit coupling is left out, which can move the gradients at and beside Pt and Au. In our tests it moved some heavy elements' by next to nothing, and Bi's in Bi₂Se₃ by over half.", "We haven't compared a gradient at Pt with measurement, so the known error doesn't cover it."], "caution": "Some of these results are doubtful; see the notes after them.", "structure": {"cell": {"a": 3.993, "c": 8.006}, "sites": [["Mg", "2a", 0, 0, 0], ["Pt", "4d", 0, 0.5, 0.25], ["Au", "2b", 0, 0, 0.5]], "relaxed_in": "r²SCAN", "starting_structure": "a calculated one from the Alexandria database"}, "values": {"sites": {"Mg": {"Vzz_1e21_V_per_m2": -0.69, "asymmetry": 0.0, "isotope": "25Mg", "quadrupole_coupling_size_MHz": 3.33, "highest_NQR_line_MHz": 1.0}, "Pt": {"Vzz_1e21_V_per_m2": 10.7, "asymmetry": 0.0}, "Au": {"Vzz_1e21_V_per_m2": -14.3, "asymmetry": 0.0, "Vzz_axis": "along c", "isotope": "197Au", "quadrupole_coupling_size_MHz": 189, "highest_NQR_line_MHz": 94.6}}}, "ground_state": {"method": "r²SCAN", "program": "dft", "energy_above_hull_meV_per_atom": 77, "magnetic_order": "none"}, "notes_on_the_results": {"notes": ["By Löwdin's projections in the DFT code, Au's d orbitals hold 9.75 electrons, and dxy + dx²−y² − (dxz + dyz)/2 − dz² is +0.04, with z along the axis of Vzz. These counts move charge from anions to cations, so they compare only between sites with like neighbours, and to about 0.03 electron. A positive imbalance makes Vzz more positive, but uneven p orbitals, which aren't counted, often outweigh it.", "The gradient at Pt is what is left of large parts that cancel.", "The gradient at Au is less sure than the known error says. Those of linear gold(I) were 11 to 38% too small, and those of square-planar gold(III) up to 1.9 mm/s off, most of all where the measured one is near zero.", "At Mg and Pt, a coarser mesh of k-points may change the gradient by up to a quarter, or by 0.04 × 10²¹ V/m² where it is small."]}, "run_times": {"this_property": ["r²SCAN single point with electric field gradients (4 atoms, 16,000 k-points): 71 s on 4 vCPUs (Intel Xeon).", "r²SCAN single point with electric field gradients on a coarser k-mesh as a check (4 atoms, 6,615 k-points): 54 s on 4 vCPUs (Intel Xeon).", "r²SCAN single point (4 atoms, 3,456 k-points): 28 s on 4 vCPUs (Intel Xeon).", "Together these used 10 vCPU-minutes."]}}